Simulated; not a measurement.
{"formula": "CaLa3Ir", "space_group": "P-1", "property": "Mössbauer parameters", "of": {"nucleus": "193Ir"}, "method": {"name": "r²SCAN", "program": "dft", "known_error": "These runs use the DFT code's usual PAW data, as the ground state did."}, "notes": ["The hyperfine field rests on the calculated magnetic order, leaves out its orbital and dipolar parts, which can be as large, and isn't given as a value. It has hardly been tested at this nucleus, and may be several times off.", "Spin–orbit coupling is left out, which can move the gradients at and beside Ir. In our tests it moved some heavy elements' by next to nothing, and Bi's in Bi₂Se₃ by over half.", "The gradients are those of the magnetic state, whose order, uneven filling of the orbitals or slight distortion can give a site a gradient or an asymmetry that the structure's symmetry forbids.", "The remaining notes are on the crystal's structure and ground state.", "r²SCAN can give a metal moments that are too large, or that the real one lacks, and can choose the wrong order."], "structure": {"cell": {"a": 6.979, "b": 7.091, "c": 7.998, "alpha": 87.14, "beta": 70.24, "gamma": 79.06}, "sites": [["Ca", "2i", 0.251, 0.1185, 0.179], ["La", "2i", 0.2448, 0.6154, 0.9621], ["La", "2i", 0.2525, 0.6231, 0.4499], ["La", "2i", 0.2617, 0.1139, 0.6834], ["Ir", "2i", 0.5022, 0.2585, 0.3545]], "relaxed_in": "r²SCAN", "starting_structure": "a calculated one from the Open Quantum Materials Database"}, "values": {"sites": {"Ir": {"isomer_shift_mm_per_s": 3.66, "quadrupole_splitting_mm_per_s": -4.45, "Vzz_1e21_V_per_m2": -28.8, "asymmetry": 0.11, "Vzz_axis": "along its bonds to Ca and La", "contact_hyperfine_field_T": null}}}, "ground_state": {"method": "r²SCAN", "program": "dft", "energy_above_hull_meV_per_atom": 32, "magnetic_order": "ferromagnetic"}, "notes_on_the_results": {"notes": ["The parameters are for atoms at rest. Velocities are for the γ ray of 73 keV. The splitting has the sign of eQVzz, for the ground level's tabulated quadrupole moment Q of +751 mb (Stone, IAEA, INDC(NDS)-0833, 2021).", "At Ir the calculation gives a contact hyperfine field of −1.0 T, counted as positive along the crystal's net spin moment.", "The isomer shift is against Ir metal, from the density at the nucleus by a straight line that is fitted to the measured shifts of 7 sites. So few sites make the known error itself unsure, and five of them are complex ions, which we calculated in salts of our own choice."]}, "run_times": {"this_property": ["r²SCAN single point with electric field gradients (10 atoms, 1,248 k-points, spin-polarised): 28 min on 16 vCPUs (Intel Xeon).", "r²SCAN single point with electric field gradients on a coarser k-mesh as a check (10 atoms, 567 k-points, spin-polarised): 20 min on 16 vCPUs (Intel Xeon).", "Together these used 13 vCPU-hours."]}}